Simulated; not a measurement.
{"formula": "CuSi3P4", "space_group": "Fmm2", "property": "plasma frequency and Fermi velocity", "method": {"name": "r²SCAN", "program": "The DFT code and BoltzTraP2 26.3.1", "known_error": "In our tests on 28 metals, its plasma frequencies missed the measured ones by 13% in the median and were mostly too high, most of all in the magnets Fe and FeSn, at 1.7 and 2.6 times the measured."}, "notes": ["BoltzTraP2 interpolated the bands from 619 irreducible k-points. The sums over the Fermi surface are at 300 K, without spin–orbit coupling. The plasma frequency is Drude's, unscreened. All electrons are taken to have one mean free path λ, which isn't calculated. Correlations that make electrons heavier are left out."], "caution": "Some of these results are doubtful; see the notes after them.", "structure": {"cell": {"a": 7.324, "b": 7.84, "c": 9.976}, "sites": [["Cu", "4a", 0, 0, 0], ["Si", "4a", 0, 0, 0.4952], ["Si", "8b", 0.25, 0.25, 0.2526], ["P", "8c", 0, 0.249, 0.6147], ["P", "8d", 0.2479, 0, 0.867]], "relaxed_in": "r²SCAN", "starting_structure": "a calculated one from the Alexandria database"}, "values": {"plasma_frequency_eV": 3.79, "rms_fermi_velocity_1e5_m_per_s": 7.33, "resistivity_times_mean_free_path_1e-16_ohm_m2": 27.4, "lowest_plasma_frequency_eV": 1.66, "highest_plasma_frequency_eV": 6.09, "resistivity_times_mean_free_path_along_best_axis_1e-16_ohm_m2": 11.5, "resistivity_times_mean_free_path_along_worst_axis_1e-16_ohm_m2": 90.8}, "ground_state": {"method": "r²SCAN", "program": "dft", "energy_above_hull_meV_per_atom": 73, "magnetic_order": "none"}, "notes_on_the_results": {"notes": ["The plasma frequency is 6.09 eV along b, 1.79 along a and 1.66 along c, with a root mean square of 3.79. On their own k-mesh, these sums have 0.18 states per eV and atom at the Fermi level.", "The resistivity times λ is 11.5 × 10⁻¹⁶ Ω m² along b, 86.9 along a and 90.8 along c, with a harmonic mean of 27.4.", "Its free electrons move almost only along one direction. Such a metal often opens a gap by a Peierls distortion, which needs a larger cell or less symmetry than the relaxation allows."]}, "run_times": {"this_property": ["r²SCAN single point with band energies (8 atoms, 300 k-points, bands at 106 k-points): 12 s on 4 vCPUs (AMD EPYC).", "r²SCAN single point with band energies, 4 runs (8 atoms, 300 k-points): from 8 s (bands at 280 k-points) to 15 s (bands at 320 k-points) on 16 vCPUs (AMD EPYC), summing to 49 s.", "BoltzTraP2, band interpolation and Boltzmann transport, 3 runs (8 atoms, 5 bands): from 6 s (619 irreducible k-points) to 8 s (280 irreducible k-points) on 4 vCPUs (Intel Xeon), summing to 22 s.", "Together these used 15 vCPU-minutes."]}}